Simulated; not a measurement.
{"formula": "SrV(PO4)2", "space_group": "C2/m", "property": "Bader charges", "method": {"name": "r²SCAN+U (U = 1 eV on V), with Bader's analysis of the density", "program": "our DFT code", "known_error": "In our tests on over 100 crystals, our DFT code's and VASP's mean charges of an element differed by 0.01 e in the median, and by about 0.3 e at most, in perchlorates, where our DFT code's match a calculation with all the electrons."}, "notes": ["Sites are numbered by element in the order of the structure's list, and are given only where an element's atoms differ by 0.05 e or more.", "A Bader charge is not an oxidation state: in a salt it's usually smaller, and in an alloy it also counts how the atoms share the space.", "Our own script averages the atoms' charges, and gives any maximum of the density on a bond between two like atoms of a non-metal or metalloid to those atoms.", "The remaining notes are on the crystal's structure and ground state.", "r²SCAN+U can choose the wrong magnetic order, or give one to a crystal that really has none.", "A U can give moments to a compound with one d electron that really has none, as it does the metal SrVO₃, and VO₂, whose ions really pair."], "values": {"mean_charges_e": {"Sr": 1.73, "V": 2.33, "P": 3.89, "O": -1.48}, "charges_of_unlike_sites_e": {"O1": -1.38, "O2": -1.56, "O3": -1.48}, "mean_basin_volumes_Å3": {"Sr": 17.6, "V": 6.8, "P": 2.8, "O": 15.1}}, "structure": {"cell": {"a": 7.96, "b": 5.2, "c": 7.368, "beta": 94.61}, "sites": [["Sr", "2a", 0, 0, 0], ["V", "2c", 0, 0, 0.5], ["P", "4i", 0.3688, 0, 0.7158], ["O", "4i", 0.2277, 0, 0.5579], ["O", "4i", 0.3055, 0, 0.903], ["O", "8j", 0.0242, 0.2558, 0.3071]], "relaxed_in": "r²SCAN+U (U = 1 eV on V)", "starting_structure": "a calculated one from the Open Quantum Materials Database"}, "ground_state": {"method": "r²SCAN+U", "program": "our DFT code", "energy_above_hull_meV_per_atom": 0, "magnetic_order": "antiferromagnetic"}, "run_times": {"this_property": ["Our DFT code, r²SCAN+U single point with Bader charges (24 atoms, 128 k-points, spin-polarised): 61 s on 16 vCPUs (AMD EPYC)."]}}